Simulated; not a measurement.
{"material": "amorphous SiO₂/largely crystalline HfO₂ with an oxide layer of 50% Ge and 50% Lu", "family": "dipole layers between amorphous silica and largely crystalline hafnia", "design": {"dopant": "Ge", "codopant": "Lu", "share": 50}, "added_cations_1e14_per_cm2": {"Ge": 3.63, "Lu": 3.63}, "method": "Learned potentials made this structure. NEP89 quenched the two films, and PET-MAD relaxed them, and then, with every mass set to 25 u, melted the middle of the stack at 5000 K, held it at 3200 K for 4.5 ps, cooled it to 1400 K in 9 ps and then to 100 K, and relaxed it. r²SCAN at 500 eV (PAW, Γ point, dipole correction) then relaxed it for up to 12 steps, towards 0.12 eV/Å. Atoms tagged 0 stayed where the potentials put them, and those tagged 2 moved as one body. The undoped stacks' and crystalline oxides' values were calculated beforehand in the DFT code, with the same PAW files. A threshold shift is the vacuum step of a blank, which is the same stack with a layer of HfO₂, less this stack's.", "check_against_measurements": "This method missed its check: for six elements, differences between mean shifts were 0.32 V off, where 0.25 was allowed and predicting no change gives 0.44. That supports a large change's direction, and not its size. The other quantities are unchecked. No measured shift was compared for Ge. No measured shift was compared for Lu.", "limits": "There is no silicon channel, gate metal or fixed charge, and the layer was put at the interface by hand. The potentials have no explicit long-range electrostatics. PET-MAD's energies favour large dipoles more than r²SCAN's do, so it probably exaggerates differences between layers. The slab's free faces can set its gap. The melt's height is fixed by an assumed volume for each oxide, which the added thickness mostly repeats.", "note": "This is one small glass. Its step scatters from glass to glass by 0.6 to 1.2 V, depending on the layer, so only the mean of many is a prediction. A state's shares are as the DFT code divides it among the atoms, and another division would give other shares.", "zero_of_the_shifts": "The blank only adds HfO₂ to HfO₂, which should shift nothing, yet its vacuum step lies 0.26 ± 0.05 V from that of the stack with no layer, for an unknown cause. So the zero of these shifts is unsure by about that much, and those from the blank were mostly more negative than the measured ones. This layer's mean shift is negative from the blank and positive from the stack with no layer, so the calculation doesn't show which way it moves a threshold.", "threshold_shift_of_all_cells_V": {"mean": -0.124, "standard_error": 0.075, "cells": 124, "mean_from_the_stack_with_no_layer": 0.142}, "r2SCAN": {"vacuum_step_hafnia_less_silica_eV": -3.008, "slab_gap_eV": 2.572, "highest_filled_state_shares": {"O": 0.88, "Si": 0.03, "Hf": 0.0, "Ge": 0.0, "Lu": 0.08}, "lowest_empty_state_shares": {"O": 0.44, "Si": 0.0, "Hf": 0.45, "Ge": 0.12, "Lu": 0.0}, "threshold_shift_V": 1.58, "largest_force_left_eV_per_angstrom": 0.105, "dopants": {"Ge": {"effective_coordination_number": 4.2, "oxygen_bond_angstrom": 1.773, "share_of_its_oxygens_on_Si": 0.29, "share_of_its_oxygens_on_Hf": 0.65}, "Lu": {"effective_coordination_number": 5.53, "oxygen_bond_angstrom": 2.223, "share_of_its_oxygens_on_Si": 0.64, "share_of_its_oxygens_on_Hf": 0.55}}, "Si_O_Si_bridges": 37, "oxygens_on_one_Si": 22, "O_O_bonds": 0}, "structure_from_the_learned_potentials": {"cell_angstrom": [10.5, 10.5, 29.0], "elements": "O Si Si Si O O O Si O O O Si Si O Si O Si Si Si O Si O O Si O O O Si Si O O O O O Si O O Si O O Si O O O O Si O O Si O O O O Si O Si O O O Si Si O O Si O O O O O O O O O O O O O O O Hf O O O Hf O O O Hf O O Hf O Hf O O O O Hf O O O Hf O O Hf O O Hf Hf Hf O O O Hf O Hf O O O O O Hf Hf Hf Hf O O O Hf Hf O O Hf O O O Hf Hf Hf O Hf O O O O O Ge Ge O O O Lu O Lu O O Lu Lu O O Ge O O O Ge O", "tags": "0011110000011011100100011010011000111010011111001101010011111000110111101221211111121212122121112112222112212112212122121212211112221222112122211111111111111111111111", "positions_angstrom": [[3.377, 3.662, 5.833], [4.443, 4.417, 6.817], [7.141, 6.515, 9.018], [0.446, 1.186, 14.145], [9.712, 7.848, 11.85], [0.678, 7.81, 9.704], [4.053, 10.207, 8.282], [3.452, 9.07, 7.279], [10.32, 10.194, 5.647], [0.429, 7.787, 6.93], [9.6, 4.135, 7.144], [3.067, 8.063, 15.593], [4.731, 0.296, 9.635], [0.727, 4.237, 5.189], [8.669, 10.477, 18.852], [4.262, 10.099, 10.961], [0.78, 8.022, 11.311], [1.226, 7.245, 8.278], [0.24, 4.218, 8.263], [4.066, 7.891, 12.843], [5.361, 7.169, 6.761], [0.87, 9.965, 8.102], [9.397, 2.346, 5.156], [8.231, 8.158, 11.3], [0.808, 1.312, 9.889], [4.699, 8.564, 6.375], [7.809, 1.779, 11.261], [9.644, 3.925, 5.558], [10.428, 0.563, 8.777], [1.428, 9.348, 11.869], [9.027, 0.103, 9.465], [4.219, 6.012, 6.694], [7.773, 5.666, 7.789], [6.551, 6.678, 5.769], [2.862, 6.812, 12.994], [4.161, 1.798, 9.607], [10.215, 3.702, 9.682], [0.819, 9.331, 6.601], [3.522, 0.292, 18.027], [2.749, 7.837, 8.116], [1.814, 3.294, 6.036], [7.687, 9.645, 11.442], [3.213, 9.59, 15.127], [2.017, 8.034, 16.85], [4.767, 4.281, 15.767], [4.465, 4.18, 12.565], [6.019, 4.172, 6.424], [0.948, 5.666, 8.374], [7.707, 0.434, 10.398], [6.368, 0.346, 9.482], [9.992, 1.498, 7.523], [1.649, 6.776, 11.93], [1.41, 1.772, 5.626], [3.701, 3.291, 9.752], [2.364, 9.515, 6.151], [7.235, 5.285, 6.279], [6.001, 4.618, 12.89], [2.192, 3.45, 10.323], [8.084, 7.587, 9.782], [0.736, 2.774, 10.592], [3.914, 3.068, 15.208], [4.112, 3.984, 8.342], [5.928, 7.349, 8.289], [10.37, 1.303, 5.942], [6.846, 5.41, 10.226], [4.11, 2.952, 13.576], [1.483, 3.366, 7.634], [0.177, 2.731, 12.073], [10.179, 7.479, 15.225], [1.432, 5.341, 16.23], [4.53, 3.929, 10.992], [8.346, 4.826, 5.163], [6.727, 6.336, 15.094], [3.393, 5.292, 22.027], [10.392, 0.041, 22.024], [8.91, 1.322, 19.806], [6.892, 7.819, 21.836], [10.368, 4.36, 18.241], [9.063, 5.1, 16.128], [3.411, 5.492, 19.62], [7.47, 1.341, 14.691], [1.98, 1.22, 20.184], [4.915, 8.963, 19.284], [10.393, 3.818, 23.412], [1.709, 8.882, 19.539], [8.641, 2.524, 23.784], [8.578, 6.708, 20.064], [1.642, 1.155, 22.306], [9.62, 9.368, 19.465], [5.141, 7.777, 23.792], [3.393, 3.817, 23.409], [8.743, 0.111, 17.256], [5.144, 1.154, 22.306], [8.563, 3.887, 19.724], [1.658, 6.347, 20.222], [6.497, 1.786, 18.182], [3.391, 2.566, 21.823], [6.628, 7.804, 19.659], [4.684, 3.757, 19.775], [1.646, 4.964, 23.843], [3.392, 0.039, 22.02], [8.642, 6.41, 22.324], [1.642, 2.524, 23.777], [6.742, 4.535, 18.028], [8.605, 5.445, 18.274], [8.643, 10.221, 23.84], [10.393, 5.294, 22.031], [8.771, 10.271, 15.269], [10.391, 9.074, 23.419], [3.225, 9.908, 19.852], [1.989, 1.066, 13.81], [5.142, 2.523, 23.778], [10.385, 2.57, 21.825], [8.627, 6.387, 14.614], [5.143, 4.963, 23.842], [0.122, 7.743, 19.721], [10.383, 7.821, 21.837], [8.64, 7.778, 23.798], [7.176, 9.807, 19.166], [6.891, 2.567, 21.824], [6.126, 9.989, 16.193], [8.642, 1.157, 22.309], [6.693, 3.156, 19.508], [5.144, 6.406, 22.32], [6.894, 3.816, 23.412], [6.994, 6.999, 17.907], [4.732, 1.198, 20.154], [0.311, 0.181, 15.511], [5.59, 0.078, 18.025], [3.392, 9.072, 23.415], [6.894, 5.292, 22.028], [1.644, 10.22, 23.837], [0.016, 2.798, 19.461], [5.141, 10.219, 23.838], [1.64, 7.778, 23.79], [8.644, 4.965, 23.844], [5.548, 5.821, 16.734], [0.492, 3.638, 16.393], [6.892, 9.072, 23.418], [3.906, 5.938, 17.867], [1.642, 6.407, 22.32], [6.893, 0.039, 22.024], [3.39, 7.817, 21.835], [5.173, 6.459, 20.252], [3.443, 5.319, 13.004], [2.431, 2.867, 15.876], [5.852, 0.702, 14.899], [0.717, 6.893, 16.466], [2.153, 3.697, 19.576], [4.563, 1.612, 15.709], [4.573, 7.488, 15.809], [8.759, 2.567, 12.904], [8.559, 4.99, 12.931], [2.288, 0.649, 16.257], [9.6, 0.585, 13.45], [0.605, 2.03, 17.729], [3.216, 10.038, 12.714], [5.876, 8.193, 14.133], [10.357, 2.657, 14.723], [2.285, 7.166, 14.478], [7.165, 5.469, 11.943], [5.368, 10.262, 13.56], [7.209, 7.239, 12.306], [10.165, 6.954, 17.918], [3.384, 2.482, 20.006], [8.008, 8.585, 14.578]]}, "structure_after_r2SCAN": {"cell_angstrom": [10.5, 10.5, 29.0], "elements": "O Si Si Si O O O Si O O O Si Si O Si O Si Si Si O Si O O Si O O O Si Si O O O O O Si O O Si O O Si O O O O Si O O Si O O O O Si O Si O O O Si Si O O Si O O O O O O O O O O O O O O O Hf O O O Hf O O O Hf O O Hf O Hf O O O O Hf O O O Hf O O Hf O O Hf Hf Hf O O O Hf O Hf O O O O O Hf Hf Hf Hf O O O Hf Hf O O Hf O O O Hf Hf Hf O Hf O O O O O Ge Ge O O O Lu O Lu O O Lu Lu O O Ge O O O Ge O", "tags": "0011110000011011100100011010011000111010011111001101010011111000110111101221211111121212122121112112222112212112212122121212211112221222112122211111111111111111111111", "positions_angstrom": [[3.377, 3.662, 5.833], [4.443, 4.417, 6.817], [7.15, 6.523, 8.99], [0.597, 1.144, 13.922], [9.769, 7.764, 11.859], [0.673, 7.818, 9.696], [4.053, 10.207, 8.282], [3.452, 9.07, 7.279], [10.32, 10.194, 5.647], [0.429, 7.787, 6.93], [9.6, 4.135, 7.144], [3.222, 8.029, 15.466], [4.789, 0.279, 9.598], [0.727, 4.237, 5.189], [8.874, 10.306, 18.645], [4.328, 10.036, 10.898], [0.836, 7.953, 11.295], [1.226, 7.245, 8.278], [0.24, 4.218, 8.263], [4.168, 7.8, 12.705], [5.361, 7.169, 6.761], [0.87, 9.965, 8.102], [9.397, 2.346, 5.156], [8.307, 8.113, 11.255], [0.824, 1.295, 9.883], [4.699, 8.564, 6.375], [7.85, 1.732, 11.237], [9.644, 3.925, 5.558], [10.428, 0.563, 8.777], [1.494, 9.256, 11.894], [9.054, 0.055, 9.456], [4.219, 6.012, 6.694], [7.773, 5.666, 7.789], [6.551, 6.678, 5.769], [2.947, 6.752, 12.893], [4.275, 1.802, 9.652], [10.254, 3.692, 9.698], [0.819, 9.331, 6.601], [3.707, 0.147, 17.842], [2.749, 7.837, 8.116], [1.814, 3.294, 6.036], [7.746, 9.589, 11.422], [3.396, 9.554, 15.022], [2.183, 7.962, 16.728], [5.007, 4.178, 15.605], [4.552, 4.167, 12.508], [6.019, 4.172, 6.424], [0.948, 5.666, 8.374], [7.742, 0.382, 10.378], [6.42, 0.295, 9.448], [9.992, 1.498, 7.523], [1.728, 6.681, 11.836], [1.41, 1.772, 5.626], [3.753, 3.282, 9.743], [2.364, 9.515, 6.151], [7.235, 5.285, 6.279], [6.085, 4.601, 12.84], [2.25, 3.402, 10.333], [8.145, 7.559, 9.741], [0.787, 2.754, 10.578], [4.129, 2.976, 15.074], [4.112, 3.984, 8.342], [5.928, 7.349, 8.289], [10.37, 1.303, 5.942], [6.849, 5.394, 10.163], [4.266, 2.87, 13.448], [1.483, 3.366, 7.634], [0.272, 2.669, 12.078], [10.267, 7.566, 15.116], [1.569, 5.312, 15.909], [4.579, 4.01, 10.932], [8.346, 4.826, 5.163], [6.9, 6.3, 14.928], [3.632, 5.111, 21.791], [10.631, -0.14, 21.788], [9.152, 1.127, 19.611], [7.13, 7.638, 21.601], [10.614, 4.235, 18.018], [9.237, 5.082, 15.914], [3.635, 5.322, 19.388], [7.661, 1.238, 14.595], [2.212, 1.053, 19.97], [5.124, 8.784, 19.062], [10.632, 3.637, 23.177], [1.88, 8.757, 19.416], [8.88, 2.343, 23.548], [8.804, 6.514, 19.858], [1.881, 0.973, 22.071], [9.771, 9.154, 19.265], [5.38, 7.595, 23.557], [3.632, 3.635, 23.174], [8.972, -0.055, 17.058], [5.383, 0.972, 22.071], [8.787, 3.694, 19.434], [1.888, 6.174, 20.001], [6.758, 1.634, 17.938], [3.63, 2.384, 21.588], [6.861, 7.659, 19.438], [4.888, 3.575, 19.52], [1.885, 4.783, 23.608], [3.631, -0.143, 21.785], [8.881, 6.229, 22.088], [1.88, 2.343, 23.542], [6.928, 4.419, 17.805], [8.822, 5.3, 18.004], [8.882, 10.04, 23.605], [10.632, 5.113, 21.796], [9.011, 10.129, 15.063], [10.63, 8.892, 23.184], [3.441, 9.725, 19.634], [2.159, 1.083, 13.65], [5.381, 2.342, 23.543], [10.624, 2.388, 21.59], [8.772, 6.417, 14.398], [5.382, 4.782, 23.607], [0.331, 7.565, 19.501], [10.622, 7.64, 21.602], [8.878, 7.596, 23.563], [7.364, 9.675, 18.962], [7.13, 2.386, 21.588], [6.276, 9.844, 16.023], [8.881, 0.976, 22.074], [6.91, 3.017, 19.235], [5.383, 6.224, 22.085], [7.133, 3.635, 23.176], [7.226, 6.874, 17.698], [4.972, 1.02, 19.927], [0.518, 0.076, 15.267], [5.782, -0.048, 17.838], [3.631, 8.891, 23.18], [7.133, 5.111, 21.793], [1.882, 10.038, 23.602], [0.235, 2.642, 19.21], [5.38, 10.038, 23.603], [1.878, 7.596, 23.555], [8.883, 4.784, 23.609], [5.744, 5.745, 16.528], [0.724, 3.583, 16.178], [7.131, 8.89, 23.183], [4.081, 5.814, 17.652], [1.881, 6.226, 22.085], [7.132, -0.142, 21.788], [3.629, 7.636, 21.6], [5.417, 6.278, 20.022], [3.507, 5.253, 13.04], [2.652, 2.83, 15.756], [6.041, 0.6, 14.765], [0.882, 6.86, 16.225], [2.367, 3.52, 19.355], [4.771, 1.531, 15.588], [4.702, 7.387, 15.628], [8.808, 2.525, 12.865], [8.668, 4.928, 12.791], [2.416, 0.619, 16.122], [9.739, 0.523, 13.266], [0.843, 1.884, 17.507], [3.316, 9.978, 12.646], [5.981, 8.135, 13.948], [10.482, 2.553, 14.622], [2.354, 7.22, 14.343], [7.244, 5.398, 11.846], [5.52, 10.212, 13.41], [7.294, 7.163, 12.234], [10.376, 6.803, 17.709], [3.603, 2.302, 19.767], [8.127, 8.521, 14.346]]}, "run_times": ["melt and quench of 2 cells with the learned potential PET-MAD, 64 runs (166 atoms): 2,081 to 5,269 s each on 4 vCPUs (AMD EPYC, Intel Xeon).", "r²SCAN relaxation, 128 runs (166 atoms): 111 to 739 s each on 16 vCPUs (AMD EPYC, Intel Xeon).", "HSE06 single point, 4 runs (166 atoms): 415 to 2,049 s each on 16 vCPUs (AMD EPYC, Intel Xeon)."]}